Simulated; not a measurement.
{"formula": "BaP4Te2", "space_group": "Pnma", "property": "Seebeck coefficient against doping and temperature", "of": {"carriers": "electrons"}, "method": {"name": "Boltzmann equation at a constant relaxation time, on r²SCAN's bands with spin–orbit coupling and without rVV10", "program": "The DFT code and BoltzTraP2 26.3.1", "known_error": "In our only tests with gaps over 1 eV in r²SCAN, on three oxides and TiCoSb, whose gaps reach 2.2 eV, it fell short of all 14 measured coefficients, typically by a third. Our checks add no k-points between the lines that a note describes, so a value can occasionally be off by several times what they show, above all where many bands cross near an edge, as in a supercell."}, "notes": ["Each mass is that of one parabolic band with as many electrons and the same conductivity or Seebeck coefficient.", "The values without an axis are for grains of all orientations side by side.", "While one sign of carrier conducts, the coefficient depends on how the relaxation time changes with energy, and not on its length. The second set of values has scattering in proportion to the density of states, which in doped crystals missed measurements by more, nearly always falling short, and sometimes had the wrong sign.", "Doping only moves the Fermi level in the static crystal's bands, which is crude at 10²¹ per cm³. Phonon drag and polarons are left out, and whether the crystal can be so doped or so heated isn't calculated.", "The remaining notes are on the crystal's structure and ground state.", "The gap in r²SCAN+rVV10 is typically 20 to 30% too narrow, by our tests."], "structure": {"cell": {"a": 16.564, "b": 6.498, "c": 7.095}, "sites": [["Ba", "4c", 0.1621, 0.25, 0.1003], ["P", "4c", 0.0967, 0.25, 0.6659], ["P", "4c", 0.3785, 0.25, 0.1206], ["P", "8d", 0.0651, 0.0063, 0.4619], ["Te", "4c", 0.2473, 0.25, 0.5952], ["Te", "4c", 0.4373, 0.25, 0.4404]], "relaxed_in": "r²SCAN+rVV10", "starting_structure": "a measured one from the Crystallography Open Database"}, "values": {"net_doping_per_cm3": [1e+18, 1e+19, 1e+20, 1e+21], "seebeck_coefficient_microvolt_per_K": {"300 K": [-430, -240, -103, -50], "600 K": [-570, -375, -206, -96], "900 K": [-657, -469, -282, -132]}, "seebeck_coefficient_with_scattering_by_density_of_states_microvolt_per_K": {"300 K": [-371, -181, -30, 32], "600 K": [-471, -274, -94, 27], "900 K": [-547, -352, -162, -11]}, "seebeck_coefficient_by_axis_microvolt_per_K": {"a": {"300 K": [-426, -235, -96, -77], "600 K": [-570, -375, -210, -119], "900 K": [-659, -480, -295, -150]}, "b": {"300 K": [-441, -252, -129, -45], "600 K": [-600, -406, -234, -96], "900 K": [-683, -490, -300, -134]}, "c": {"300 K": [-425, -233, -83, -37], "600 K": [-541, -345, -171, -75], "900 K": [-624, -435, -249, -112]}}, "conductivity_over_relaxation_time_1e18_per_ohm_m_s": {"300 K": [0.047, 0.46, 3.9, 20], "600 K": [0.034, 0.33, 2.9, 16], "900 K": [0.022, 0.22, 2.0, 13]}, "conductivity_over_relaxation_time_by_axis_1e18_per_ohm_m_s": {"a": {"300 K": [0.03, 0.29, 2.4, 12], "600 K": [0.021, 0.21, 1.8, 11], "900 K": [0.014, 0.14, 1.3, 9.2]}, "b": {"300 K": [0.045, 0.45, 4.4, 33], "600 K": [0.039, 0.39, 3.7, 25], "900 K": [0.029, 0.28, 2.7, 20]}, "c": {"300 K": [0.065, 0.64, 5.1, 15], "600 K": [0.042, 0.41, 3.3, 13], "900 K": [0.023, 0.23, 2.0, 11]}}, "undoped_seebeck_coefficient_microvolt_per_K": {"600 K": -243, "900 K": -155}, "undoped_seebeck_coefficient_with_scattering_by_density_of_states_microvolt_per_K": {"600 K": -882, "900 K": -535}, "undoped_seebeck_coefficient_by_axis_microvolt_per_K": {"a": {"600 K": 246, "900 K": 182}, "b": {"600 K": -724, "900 K": -466}, "c": {"600 K": -258, "900 K": -152}}, "undoped_conductivity_over_relaxation_time_1e18_per_ohm_m_s": {"600 K": 3.1e-05, "900 K": 0.003}, "undoped_conductivity_over_relaxation_time_by_axis_1e18_per_ohm_m_s": {"a": {"600 K": 2.8e-05, "900 K": 0.0028}, "b": {"600 K": 2.7e-05, "900 K": 0.0031}, "c": {"600 K": 3.7e-05, "900 K": 0.0032}}, "undoped_carriers_of_each_sign_per_cm3": {"600 K": 550000000000000.0, "900 K": 8.3e+16}, "fermi_level_above_the_conduction_band_bottom_eV": {"300 K": [-0.06, 0.0, 0.11, 0.26], "600 K": [-0.2, -0.08, 0.06, 0.23], "900 K": [-0.39, -0.21, -0.03, 0.19]}, "conductivity_mass_in_electron_masses": {"300 K": [0.6, 0.61, 0.71, 1.4], "600 K": [0.83, 0.85, 0.97, 1.7], "900 K": [1.3, 1.3, 1.4, 2.1]}, "seebeck_mass_in_electron_masses": {"300 K": [0.61, 0.62, 0.8, 1.7], "600 K": [0.9, 0.92, 1.1, 1.7], "900 K": [1.3, 1.3, 1.4, 1.7]}, "highest_power_factor_over_relaxation_time_1e10_W_per_m_K2_s": {"300 K": 6.6, "600 K": 16, "900 K": 24}, "doping_at_that_power_factor_per_cm3": {"300 K": 4e+20, "600 K": 5e+20, "900 K": 7e+20}, "seebeck_coefficient_at_that_power_factor_microvolt_per_K": {"300 K": -76, "600 K": -126, "900 K": -156}, "with_a_coefficient_of_at_least_100_microvolt_per_K": {"highest_power_factor_over_relaxation_time_1e10_W_per_m_K2_s": {"300 K": 4.3}, "doping_at_that_power_factor_per_cm3": {"300 K": 1e+20}, "seebeck_coefficient_at_that_power_factor_microvolt_per_K": {"300 K": -101}}, "gap_of_these_bands_eV": 1.27}, "ground_state": {"method": "r²SCAN+rVV10", "program": "dft", "energy_above_hull_meV_per_atom": 0, "magnetic_order": "none"}, "notes_on_the_results": {"notes": ["The bands have a gap of 1.27 eV, against a gap of 1.32 eV without spin–orbit coupling.", "The sums count the calculated bands' states within 1.2 eV of the band edges, with BoltzTraP2's limit on the Fermi function's argument (fd._FD_XMAX) set to 60. For the second set, our script finds the mean squared velocity at each energy in bins of 0.005 meV, on up to eight randomly shifted k-meshes.", "BoltzTraP2 interpolated the bands from 540 k-points that symmetry leaves distinct, and misses further points near the edges by about 1 meV. The crystal's lattice planes lie up to 16.6 Å apart, so each k-point near a band edge was put on a line of 16 across the zone, at right angles to those planes. As a check, the sums were repeated with lines of half as many, and with a Fourier series that is smoother from one line to the next, each time with other random shifts. That changes the given tables of Seebeck coefficients and conductivities by 4% or less, with a coefficient's size taken as at least 86 μV/K and at most 500.", "The undoped values hang on the gap, and the coefficient above all on the assumption that electrons and holes have the same relaxation time. At 600 and 900 K they hold only for a perfect crystal, since a real one's defects can outnumber so few carriers. At 300 K so few carriers cross the gap that they aren't given.", "The highest power factor is sought among the dopings of 10¹⁷ to 10²¹ per cm³ that give the coefficient the carriers' own sign, and leave the Fermi level within 0.5 eV of the gap. At 300 K its coefficient is under 100 μV/K in size, so the carriers' own conduction of heat would leave a poor thermoelectric."]}, "run_times": {"this_property": ["r²SCAN single point (28 atoms, 18 k-points): 19 s on 4 vCPUs (AMD EPYC).", "r²SCAN single point (28 atoms, 60 k-points): 16 s on 16 vCPUs (AMD EPYC).", "r²SCAN single point with band energies, 3 runs (28 atoms, 18 k-points): from 12 s (bands at 11 k-points) to 20 s (bands at 37 k-points) on 16 vCPUs, summing to 47 s.", "r²SCAN+SOC single point with band energies, 3 runs (28 atoms, 18 k-points): from 41 s (bands at 18 k-points) to 3.3 min (bands at 98 k-points) on 16 vCPUs (AMD EPYC), summing to 6.3 min.", "r²SCAN+SOC single point with band energies, 3 runs (28 atoms, 18 k-points): from 4.6 min (bands at 128 k-points) to 8.8 min (bands at 127 k-points) on 16 vCPUs (Intel Xeon), summing to 19 min.", "BoltzTraP2, band interpolation and Boltzmann transport, 3 runs (28 atoms, 22 bands): from 29 s (283 irreducible k-points) to 46 s (540 irreducible k-points) on 4 vCPUs (AMD EPYC), summing to 1.9 min.", "Together these used 7.3 vCPU-hours."]}}